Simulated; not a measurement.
{"material": "amorphous SiO₂/largely crystalline HfO₂ with an oxide layer of Nb, at 3.6×10¹⁴ cations/cm²", "family": "thinner and thicker dipole layers between amorphous silica and largely crystalline hafnia", "design": {"dopant": "Nb", "codopant": null, "share": 50, "cations": 4}, "added_cations_1e14_per_cm2": {"Nb": 3.63}, "method": "Learned potentials made this structure. NEP89 quenched the two films, and PET-MAD relaxed them, and then, with every mass set to 25 u, melted the middle of the stack at 5000 K, held it at 3200 K for 4.5 ps, cooled it to 1400 K in 9 ps and then to 100 K, and relaxed it. r²SCAN at 500 eV (PAW, Γ point, dipole correction) then relaxed it for up to 12 steps, towards 0.12 eV/Å. Atoms tagged 0 stayed where the potentials put them, and those tagged 2 moved as one body. The undoped stacks' and crystalline oxides' values were calculated beforehand in the DFT code, with the same PAW files. A threshold shift is the vacuum step of a blank, which is the same stack with a layer of HfO₂, less this stack's. The blank's layer has as many cations as this one. What HSE06 adds to the blank is taken from a blank with eight. No cell was tested for whether bonds still join the silica to the hafnia.", "check_against_measurements": "At this dose the method failed its check. With La, Al and Y, mean shifts from the blank were 0.165 V off, where predicting no shift gives 0.166, though the three came out in the measured order. From the stack with no layer, which wasn't the check's zero, they were 0.05 V off. The measured values were interpolated or scaled from other doses, and the other elements and quantities are unchecked at this one. No measured shift was compared for Nb.", "limits": "There is no silicon channel, gate metal or fixed charge, and the layer was put at the interface by hand. The potentials have no explicit long-range electrostatics. PET-MAD's energies favour large dipoles more than r²SCAN's do, so it probably exaggerates differences between layers. The slab's free faces can set its gap. The melt's height is fixed by an assumed volume for each oxide, which the added thickness mostly repeats.", "note": "This is one small glass. Its step scatters from glass to glass by 0.6 to 1.2 V, depending on the layer, so only the mean of many is a prediction. A state's shares are as the DFT code divides it among the atoms, and another division would give other shares.", "zero_of_the_shifts": "The blank only adds HfO₂ to HfO₂, which should shift nothing, yet its vacuum step lies 0.21 ± 0.05 V from that of the stack with no layer, for an unknown cause. So the zero of these shifts is unsure by about that much, and those from the blank were mostly more negative than the measured ones.", "threshold_shift_of_all_cells_V": {"mean": -0.245, "standard_error": 0.067, "cells": 128, "mean_from_the_stack_with_no_layer": -0.032}, "r2SCAN": {"vacuum_step_hafnia_less_silica_eV": -1.929, "slab_gap_eV": 2.122, "highest_filled_state_shares": {"O": 0.94, "Si": 0.06, "Hf": 0.0, "Nb": 0.0}, "lowest_empty_state_shares": {"O": 0.35, "Si": 0.0, "Hf": 0.08, "Nb": 0.57}, "threshold_shift_V": 0.558, "largest_force_left_eV_per_angstrom": 0.1, "dopants": {"Nb": {"effective_coordination_number": 4.45, "oxygen_bond_angstrom": 1.897, "share_of_its_oxygens_on_Si": 0.22, "share_of_its_oxygens_on_Hf": 0.72}}, "Si_O_Si_bridges": 44, "oxygens_on_one_Si": 8, "O_O_bonds": 0}, "structure_from_the_learned_potentials": {"cell_angstrom": [10.5, 10.5, 28.0], "elements": "O O O O O O O O O Si O O Si Si O Si Si Si O O O O O O O Si O O O O O Si O O O O O O O O O O Si Si Si O Si O O O Si O O O Si Si O O Si Si Si O Si O Si Si O O Si O Si Si O Hf O O O O O O O Hf Hf O O O Hf Hf O Hf O O O Hf Hf O Hf O O O Hf O O O O O O Hf O O O O Hf O O Hf O Hf Hf O O O O Hf O Hf O O O O O Hf O Hf Hf O Hf Hf O Hf O Hf O O Nb Nb Nb O O O O O O O O Nb O O", "tags": "10010001001010111010110111011000110111100011001000000010111011111011000022212112122111212112221111111212121121222111112212211211122222122122212211111111111111", "positions_angstrom": [[1.791, 1.804, 10.778], [7.977, 2.748, 6.933], [0.426, 9.484, 7.516], [9.697, 4.729, 14.731], [2.584, 2.646, 5.806], [4.185, 0.449, 6.267], [9.515, 9.741, 5.329], [1.986, 6.161, 10.056], [2.039, 4.202, 7.832], [7.746, 1.691, 8.129], [10.122, 9.394, 12.373], [6.371, 1.012, 7.672], [1.84, 0.697, 9.496], [0.568, 9.525, 5.889], [5.571, 1.211, 16.14], [5.284, 4.988, 9.693], [2.863, 7.185, 11.01], [9.56, 9.828, 8.303], [5.737, 10.249, 10.481], [1.297, 8.131, 5.392], [8.643, 6.164, 10.135], [3.238, 10.419, 9.836], [8.597, 4.931, 5.692], [7.993, 8.067, 11.915], [7.346, 1.936, 9.746], [1.726, 2.305, 12.3], [0.085, 3.268, 6.304], [5.375, 4.436, 12.945], [5.814, 6.013, 10.865], [8.351, 9.051, 7.548], [9.152, 0.88, 8.133], [5.559, 10.349, 6.925], [3.244, 2.9, 12.573], [8.169, 5.308, 12.476], [2.138, 6.81, 7.568], [0.451, 10.483, 9.62], [8.981, 9.175, 9.803], [5.797, 1.926, 11.971], [3.6, 6.265, 12.159], [9.245, 4.48, 8.276], [2.243, 1.184, 7.958], [7.773, 6.522, 7.643], [8.706, 6.62, 11.661], [1.248, 7.034, 15.627], [9.147, 3.828, 6.767], [1.614, 5.299, 5.509], [4.741, 3.167, 12.005], [8.038, 7.598, 5.306], [1.598, 0.23, 5.556], [6.657, 4.666, 8.903], [1.607, 3.85, 6.314], [4.051, 5.562, 8.826], [10.165, 6.702, 6.672], [6.602, 9.758, 5.785], [6.682, 0.993, 10.917], [1.216, 6.734, 6.232], [0.844, 7.994, 14.351], [5.386, 5.888, 15.617], [4.533, 9.508, 9.647], [2.69, 1.112, 6.389], [5.181, 5.996, 12.354], [1.898, 8.157, 11.874], [8.812, 9.443, 11.358], [4.014, 8.067, 10.262], [0.532, 8.096, 12.72], [8.066, 5.465, 8.823], [4.674, 3.702, 10.479], [7.947, 0.287, 11.711], [8.619, 6.443, 6.27], [5.19, 9.317, 8.157], [2.451, 5.576, 8.58], [8.099, 9.102, 5.936], [5.539, 3.821, 20.876], [4.069, 7.321, 22.264], [2.773, 2.074, 22.639], [4.277, 1.167, 18.422], [5.216, 9.071, 22.689], [7.53, 5.158, 16.573], [0.362, 3.255, 12.504], [8.068, 3.822, 20.686], [6.591, 10.142, 14.135], [6.655, 5.571, 21.167], [1.404, 2.074, 21.164], [2.67, 1.204, 16.432], [6.842, 5.491, 19.06], [0.068, 7.352, 16.75], [1.406, 9.073, 21.162], [7.755, 3.741, 18.319], [10.467, 2.071, 22.69], [2.37, 0.199, 18.379], [8.192, 7.52, 17.609], [2.774, 9.076, 22.636], [2.772, 5.577, 22.638], [4.069, 0.321, 22.266], [0.673, 3.635, 18.203], [0.818, 10.192, 16.756], [2.852, 7.429, 18.579], [4.296, 3.58, 15.324], [9.534, 4.981, 18.445], [5.862, 8.477, 16.305], [6.397, 6.564, 17.424], [2.819, 7.323, 20.679], [1.541, 8.963, 19.08], [5.214, 5.57, 22.689], [9.475, 2.38, 18.524], [8.023, 5.574, 22.643], [6.96, 1.926, 19.033], [5.603, 10.14, 17.654], [0.289, 3.824, 20.877], [6.711, 9.436, 19.056], [0.29, 7.323, 20.876], [10.467, 9.073, 22.689], [9.32, 7.322, 22.269], [7.785, 10.438, 16.913], [1.491, 1.961, 19.004], [6.354, 4.058, 15.401], [9.564, 9.346, 18.524], [9.469, 9.152, 16.509], [4.068, 3.82, 22.267], [8.069, 0.323, 20.685], [10.23, 6.76, 12.239], [8.025, 2.074, 22.644], [8.07, 7.322, 20.685], [3.492, 5.35, 16.235], [1.341, 5.906, 18.902], [6.656, 2.073, 21.169], [2.605, 7.401, 16.481], [9.552, 0.494, 15.161], [0.496, 2.789, 16.312], [2.818, 0.323, 20.68], [5.541, 0.323, 20.877], [9.321, 0.321, 22.268], [0.29, 0.323, 20.873], [1.404, 5.574, 21.163], [9.721, 6.982, 18.73], [5.215, 2.072, 22.694], [6.657, 9.072, 21.166], [7.582, 1.165, 15.239], [5.543, 7.322, 20.876], [9.319, 3.822, 22.271], [8.024, 9.075, 22.642], [8.524, 0.594, 18.776], [2.816, 3.823, 20.683], [10.466, 5.573, 22.692], [9.223, 3.942, 13.31], [4.213, 2.479, 17.027], [6.622, 8.381, 14.534], [1.5, 1.334, 13.663], [2.778, 3.832, 17.444], [7.728, 2.717, 16.444], [1.725, 5.539, 15.246], [3.88, 9.198, 18.143], [4.351, 6.258, 17.977], [7.697, 2.884, 13.96], [8.363, 8.172, 14.97], [0.93, 1.217, 15.493], [5.825, 7.131, 13.304], [5.633, 3.662, 17.432]]}, "structure_after_r2SCAN": {"cell_angstrom": [10.5, 10.5, 28.0], "elements": "O O O O O O O O O Si O O Si Si O Si Si Si O O O O O O O Si O O O O O Si O O O O O O O O O O Si Si Si O Si O O O Si O O O Si Si O O Si Si Si O Si O Si Si O O Si O Si Si O Hf O O O O O O O Hf Hf O O O Hf Hf O Hf O O O Hf Hf O Hf O O O Hf O O O O O O Hf O O O O Hf O O Hf O Hf Hf O O O O Hf O Hf O O O O O Hf O Hf Hf O Hf Hf O Hf O Hf O O Nb Nb Nb O O O O O O O O Nb O O", "tags": "10010001001010111010110111011000110111100011001000000010111011111011000022212112122111212112221111111212121121222111112212211211122222122122212211111111111111", "positions_angstrom": [[1.902, 1.87, 10.621], [7.977, 2.748, 6.933], [0.426, 9.484, 7.516], [9.913, 4.653, 14.639], [2.584, 2.646, 5.806], [4.185, 0.449, 6.267], [9.515, 9.741, 5.329], [1.973, 6.146, 10.043], [2.039, 4.202, 7.832], [7.746, 1.691, 8.129], [10.176, 9.38, 12.316], [6.371, 1.012, 7.672], [1.856, 0.67, 9.465], [0.568, 9.525, 5.889], [5.833, 1.013, 15.851], [5.283, 4.966, 9.653], [2.902, 7.152, 10.96], [9.56, 9.828, 8.303], [5.762, 10.214, 10.485], [1.297, 8.131, 5.392], [8.628, 6.156, 10.142], [3.233, 10.354, 9.824], [8.597, 4.931, 5.692], [8.01, 8.091, 11.932], [7.339, 1.938, 9.729], [1.84, 2.295, 12.153], [0.085, 3.268, 6.304], [5.463, 4.398, 12.825], [5.82, 6.002, 10.799], [8.351, 9.051, 7.548], [9.152, 0.88, 8.133], [5.559, 10.349, 6.925], [3.32, 2.903, 12.494], [8.201, 5.379, 12.555], [2.138, 6.81, 7.568], [0.451, 10.496, 9.64], [9.01, 9.117, 9.778], [5.845, 1.884, 11.954], [3.595, 6.178, 12.091], [9.245, 4.48, 8.276], [2.243, 1.184, 7.958], [7.773, 6.522, 7.643], [8.715, 6.629, 11.655], [1.474, 6.828, 15.344], [9.147, 3.828, 6.767], [1.614, 5.299, 5.509], [4.806, 3.13, 11.925], [8.038, 7.598, 5.306], [1.598, 0.23, 5.556], [6.657, 4.666, 8.903], [1.607, 3.85, 6.314], [4.051, 5.562, 8.826], [10.165, 6.702, 6.672], [6.602, 9.758, 5.785], [6.714, 0.964, 10.888], [1.216, 6.734, 6.232], [0.965, 7.926, 14.217], [5.61, 5.644, 15.325], [4.552, 9.48, 9.646], [2.69, 1.112, 6.389], [5.184, 5.949, 12.271], [1.964, 8.171, 11.786], [8.869, 9.45, 11.316], [4.075, 8.021, 10.24], [0.597, 8.083, 12.606], [8.066, 5.465, 8.823], [4.72, 3.642, 10.398], [8.026, 0.305, 11.644], [8.619, 6.443, 6.27], [5.19, 9.317, 8.157], [2.451, 5.576, 8.58], [8.099, 9.102, 5.936], [5.804, 3.533, 20.52], [4.335, 7.034, 21.907], [3.039, 1.787, 22.282], [4.516, 0.916, 18.104], [5.481, 8.783, 22.333], [7.754, 4.923, 16.277], [0.531, 3.277, 12.387], [8.334, 3.535, 20.33], [6.799, 10.05, 13.864], [6.921, 5.283, 20.811], [1.67, 1.787, 20.807], [2.936, 0.961, 16.095], [7.092, 5.246, 18.724], [0.323, 7.082, 16.498], [1.671, 8.785, 20.805], [8.013, 3.499, 17.987], [10.732, 1.783, 22.334], [2.619, -0.073, 18.015], [8.442, 7.276, 17.273], [3.04, 8.788, 22.28], [3.038, 5.29, 22.281], [4.334, 0.034, 21.91], [0.956, 3.405, 17.913], [1.075, 9.969, 16.452], [3.117, 7.176, 18.242], [4.539, 3.321, 15.028], [9.785, 4.729, 18.117], [6.134, 8.274, 15.973], [6.641, 6.344, 17.095], [3.084, 7.035, 20.323], [1.796, 8.688, 18.733], [5.479, 5.283, 22.332], [9.743, 2.135, 18.201], [8.289, 5.286, 22.286], [7.212, 1.641, 18.679], [5.871, 9.914, 17.335], [0.554, 3.536, 20.521], [6.946, 9.128, 18.709], [0.555, 7.036, 20.52], [10.733, 8.785, 22.333], [9.585, 7.035, 21.913], [8.05, 10.219, 16.585], [1.758, 1.689, 18.661], [6.572, 3.842, 15.098], [9.822, 9.101, 18.196], [9.734, 8.893, 16.18], [4.333, 3.533, 21.911], [8.335, 0.035, 20.328], [10.275, 6.761, 12.127], [8.291, 1.787, 22.287], [8.336, 7.034, 20.328], [3.718, 5.106, 15.897], [1.615, 5.604, 18.574], [6.922, 1.786, 20.812], [2.841, 7.168, 16.176], [9.815, 0.295, 14.878], [0.754, 2.596, 16.003], [3.084, 0.036, 20.324], [5.806, 0.036, 20.52], [9.587, 0.034, 21.911], [0.556, 0.035, 20.516], [1.67, 5.287, 20.807], [9.936, 6.719, 18.405], [5.481, 1.784, 22.337], [6.922, 8.785, 20.81], [7.895, 0.981, 14.918], [5.808, 7.034, 20.519], [9.584, 3.534, 21.914], [8.29, 8.788, 22.285], [8.813, 0.356, 18.43], [3.082, 3.536, 20.326], [10.732, 5.286, 22.335], [9.418, 3.981, 13.17], [4.485, 2.232, 16.726], [6.878, 8.284, 14.203], [1.644, 1.177, 13.374], [3.005, 3.61, 17.109], [7.971, 2.495, 16.146], [1.983, 5.381, 14.844], [4.137, 8.948, 17.792], [4.6, 6.006, 17.641], [7.966, 2.785, 13.69], [8.613, 7.98, 14.664], [1.179, 1.018, 15.211], [5.784, 7.125, 13.168], [5.867, 3.436, 17.144]]}, "run_times": ["melt and quench of 2 cells with the learned potential PET-MAD, 64 runs (158 atoms): 1,985 to 5,702 s each on 4 vCPUs (AMD EPYC, Intel Xeon).", "r²SCAN relaxation, 128 runs (158 atoms): 85 to 743 s each on 16 vCPUs (AMD EPYC, Intel Xeon).", "HSE06 single point, 4 runs (158 atoms): 402 to 542 s each on 16 vCPUs (AMD EPYC)."]}